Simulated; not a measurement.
{"step": "SiIN(C(CH3)(NCH3))(CH3)* → SiN(C(CH3)(NCH3))(CH3)* + I*", "face": "IrSi(011)", "about": "Part of a network of reactions for the thermal atomic layer deposition of IrSi on itself. The slab was cut from the crystal at rev-vdW-DF2's lattice (a = 5.556, b = 3.295, c = 6.265 Å), and is 7.4 Å thick, with its lowest 50% of atoms held and Si outermost. In rev-vdW-DF2 it had the lowest surface energy, by only 1 to 3%, of 38 endings of 9 low-index faces that aren't polar, each in its smallest cell, at chemical potentials midway between those of the film's equilibria with its two neighbouring solids. In rev-vdW-DF2's tests of this slab with Cl, CO and an adatom, a finer k-mesh than the energies' moved an energy of adsorption by up to 0.03 eV (1.6%), and more held layers by 0.07 eV (4.1%), where the percentages are of those energies' mean size.", "method": "Plane-wave PAW DFT in our DFT code. rev-vdW-DF2 made the structures and vibrations, from starts that learned potentials proposed, and r²SCAN+rVV10, optB88-vdW and RPBE are single points on those structures. optB88-vdW is close kin to rev-vdW-DF2, so their agreement shows little, and RPBE has no dispersion, so it binds large fragments too weakly. A star marks what is adsorbed. Each fragment is alone in its cell on a clean face, where a film that grows is crowded and rough. Energies are electronic, with no zero-point energy unless they say so. The slab is Ir48Si48, with its lowest 48 atoms held, in a cell of 1.57 nm² by 25 Å, with a dipole correction. Its k-mesh is 2×2 shifted for structures and 2×2 shifted for energies, which are extrapolated from a Gaussian smearing of 0.2 eV. Each energy had a search for lower electronic states. rev-vdW-DF2's also tested for a magnet, and the other methods have spin only where it found one. Wavenumbers are with the slab held still, so by the reduced mass the stretch of a bond to one of its atoms is too low, by up to about half where that atom is much the lighter. Reactants and products are each at their lowest found, and apart, from runs that aren't among those timed here. Atoms count as bonded within 1.22 times the sum of their covalent radii plus 0.1 Å, and hollows of different stacking aren't told apart.", "search": "The learned potential PET-MAD began 18 scans and 40 guesses with the bonds half made, and refined the lowest, which it also tried at 24 other places. Another learned potential climbed from 32 copies of the lowest tops. DFT tried 3 of the lowest paths, and a lower one may exist. Moves between sites and conformers are taken to be faster than the step. One calculator jumped between all these structures, which is the likely cause of any warning on its trajectory's energy.", "known_errors": ["Against 15 barriers of small molecules on Ru, Rh, Ir and NiAl, derived from measurements (three are those of functionals that match molecular beams, one of them RPBE), the mean absolute error was 0.41 eV (46% of the mean size) in rev-vdW-DF2, 0.50 (55%) in r²SCAN+rVV10, 0.35 (39%) in optB88-vdW and 0.16 (18%) in RPBE. On average rev-vdW-DF2 put the 7 from the gas 0.56 eV (77%) too low, the 5 splittings on the surface 0.29 eV (31%) too low and the 3 recombinations 0.28 eV (22%) too high. In rev-vdW-DF2, 29 differences between them of over 0.2 eV (0.87 on average) were 58% off, and 86% had the right sign. So rev-vdW-DF2 missed our pass mark (0.2 eV and 25%, with differences under 50% off and 85% right in sign). RPBE met it. Trends between faces are barely tested. No measured case had a halogen, a precursor or a large ligand, or was on Mo or a silicide.", "A random 162 steps were searched again on PET-MAD alone, about three times as hard and from another seed. In rev-vdW-DF2 its top was over 0.1 eV lower (about 14% of a typical barrier) in 24, and that much higher in 11. Only 10 of the lower ones were converged saddles that lead to the products, and those were at most 0.5 eV lower.", "As a test of the program alone, VASP made r²SCAN+rVV10 single points on the same structures for 1099 steps of smaller fragments without spin. Its barriers differed from our DFT code's by a mean 0.004 eV (0.6% of their mean size), and by at most 0.03."], "outcome": "The top is a saddle that was converged on DFT's forces, with a negative curvature along its mode. DFT relaxations from its two sides gave the structures before and after it. Those could stop at 0.05 eV/Å, so either may be a shelf and no true minimum.", "top_above_the_reactants_eV": {"rev-vdW-DF2": 0.42, "r²SCAN+rVV10": 0.54, "optB88-vdW": 0.41, "RPBE": 0.49, "range": "0.13 eV, 28% of their mean size (0.13 eV without RPBE)"}, "reaction_energy_eV": {"rev-vdW-DF2": -0.06, "r²SCAN+rVV10": -0.04, "optB88-vdW": -0.05, "RPBE": -0.42, "range": "0.38 eV, 267% of their mean size (0.02 eV without RPBE)", "signs": "agree"}, "rates": {"about": "By transition-state theory, at kT/h over the highest in free energy of the top and the two sides, with no tunnelling, diffusion or count of equivalent paths. Where two fragments meet, a constant is per site, and is to be multiplied by both coverages. The adsorbate's atoms vibrate harmonically on a rigid slab, with imaginary modes and those under 50 cm⁻¹ raised to that, which understates the entropy of what is loosely bound.", "°C": [200, 300, 400], "forward": {"rev-vdW-DF2_zero_point_change_to_the_top_eV": -0.03, "rev-vdW-DF2_prefactor_over_the_top_at_300_°C_per_s": "7.8e+12", "log10_rate_constant_per_s": {"rev-vdW-DF2": [8.7, 9.5, 10.0], "r²SCAN+rVV10": [7.3, 8.3, 9.1], "optB88-vdW": [8.8, 9.6, 10.1], "RPBE": [7.9, 8.8, 9.5], "range": [1.5, 1.3, 1.0], "range_without_RPBE": [1.5, 1.3, 1.0]}}, "backward": {"rev-vdW-DF2_zero_point_change_to_the_top_eV": -0.02, "rev-vdW-DF2_prefactor_over_the_top_at_300_°C_per_s": "2.8e+12", "log10_rate_constant_per_s": {"rev-vdW-DF2": [7.6, 8.5, 9.1], "r²SCAN+rVV10": [6.4, 7.4, 8.2], "optB88-vdW": [7.8, 8.7, 9.2], "RPBE": [3.0, 4.6, 5.8], "range": [4.8, 4.1, 3.4], "range_without_RPBE": [1.4, 1.3, 1.0]}}}, "in_rev-vdW-DF2": {"apart": {"SiIN(C(CH3)(NCH3))(CH3)*": "N to 1 Si; Si to 2 Ir", "SiN(C(CH3)(NCH3))(CH3)*": "N to 1 Si; Si to 4 Ir and 2 Si", "I*": "I to 1 Si"}, "along_the_path": {"before": {"eV_against_the_top_on_the_structures_mesh": -0.41, "parting_Si16–I17_Å": 2.52, "bonded": "N to 1 Si; Si to 2 Ir"}, "top": {"eV_against_the_top_on_the_structures_mesh": 0.0, "parting_Si16–I17_Å": 3.14, "bonded": "N to 1 Si; Si to 2 Ir and 1 Si; I to 1 Si"}, "after": {"eV_against_the_top_on_the_structures_mesh": -0.13, "parting_Si16–I17_Å": 4.25, "bonded": "N to 1 Si; Si to 2 Ir; I to 1 Si"}}, "at_the_top": {"bonds_to_the_slab_Å": {"N5–Si(s)": [1.87], "Si16–Ir(s)": [2.31, 2.33], "Si16–Si(s)": [2.92], "I17–Si(s)": [2.72]}, "own_bonds_Å": {"C1–N5": 1.47, "N5–C6": 1.32, "C6–C7": 1.5, "C6–N11": 1.35, "N11–C12": 1.47, "N11–Si16": 1.82}, "bader_charge_e": 0.23, "bader_charges_e": {"C1": 0.31, "N5": -1.39, "C6": 1.04, "C7": 0.02, "N11": -1.42, "C12": 0.32, "Si16": 1.46, "I17": -0.41}, "work_function_eV": {"clean": 4.95, "with_it": 3.91}, "d_band_centre_of_the_bonded_atoms_when_clean_eV": -2.11, "largest_move_of_a_slab_atom_Å": 0.23, "wavenumbers_cm-1": "41i 26i 40 62 67 91 98 105 136 160 203 223 242 255 299 340 366 389 482 535 555 661 839 953 1002 1027 1084 1093 1114 1147 1158 1344 1368 1383 1409 1411 1425 1434 1444 1448 1458 1527 2929 2936 2943 3000 3003 3017 3028 3029 3074", "structure_Å": "C1 0.00 0.00 2.51; H2 -0.38 0.66 1.72; H3 0.22 0.60 3.40; H4 -0.79 -0.74 2.72; N5 1.22 -0.65 2.01; C6 2.04 -1.24 2.87; C7 1.63 -1.56 4.27; H8 1.99 -2.55 4.57; H9 2.06 -0.82 4.96; H10 0.54 -1.54 4.38; N11 3.29 -1.54 2.44; C12 4.11 -2.50 3.20; H13 5.08 -2.59 2.69; H14 3.64 -3.49 3.21; H15 4.29 -2.16 4.23; Si16 4.18 -0.52 1.22; I17 3.49 2.15 2.73; Si(s) 1.46 -0.73 0.16; Ir(s) 3.46 0.38 -0.78; Ir(s) 5.59 -1.46 -0.37; Si(s) 2.84 2.65 0.13"}}, "run_times": ["a search for a fragment's poses with the learned potential PET-MAD (113 atoms): 1,057 s on 16 vCPUs (AMD EPYC).", "a search for a step's saddles with the learned potential PET-MAD (113 atoms): 1,880 s on 16 vCPUs (Intel Xeon).", "rev-vdW-DF2 search for a saddle and its ends in our DFT code, with the learned potential PET-MAD choosing the steps (113 atoms): 1,870 s on 16 vCPUs (Intel Xeon).", "rev-vdW-DF2 relaxation of a slab in our DFT code (96 atoms): 55 s on 16 vCPUs (AMD EPYC).", "rev-vdW-DF2 single point on a slab in our DFT code, with a search for lower electronic states, 3 runs (96 to 113 atoms): 29 to 305 s each on 16 vCPUs (AMD EPYC).", "r²SCAN+rVV10 single point on a slab in our DFT code, with a search for lower electronic states, 2 runs (96 to 113 atoms): 116 to 162 s each on 16 vCPUs (AMD EPYC).", "optB88-vdW single point on a slab in our DFT code, with a search for lower electronic states, 2 runs (96 to 113 atoms): 31 to 122 s each on 16 vCPUs (AMD EPYC, Intel Xeon).", "RPBE single point on a slab in our DFT code, with a search for lower electronic states, 2 runs (96 to 113 atoms): 21 to 40 s each on 16 vCPUs (AMD EPYC).", "searches for saddles and their ends with a learned potential, and not DFT (113 atoms): 51 s on one shared H100.", "rev-vdW-DF2 force constants of an adsorbate by finite differences in our DFT code, 3 runs (113 atoms): 625 to 2,612 s each on 16 vCPUs (AMD EPYC, Intel Xeon)."]}